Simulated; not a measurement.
{"formula": "MgCdGe2As4", "space_group": "I-4", "property": "point defect", "of": {"defect": "C on As's site"}, "method": {"name": "r²SCAN+rVV10 supercell at one k-point, searched from several starting structures in PBEsol, corrected for its size, and set against HSE06's band edges", "program": "VASP 6.6.1, with our DFT code for the band edges and the permittivity, and pydefect 0.10.1 for the correction", "known_error": "Twenty-four acceptors' levels were 0.26 eV from measured ones on average, and mostly too deep; formation energies were 0.5 eV off for Schottky and Frenkel pairs, nearly all in halides, and a like calculation of neutral oxygen vacancies was 0.8 eV off."}, "notes": ["Charges from +1 to −1 were calculated, in a supercell of 48 atoms whose images lie 10.9 Å apart. There, at one mean-value k-point, away from Γ, VASP relaxed ten defect structures with PBEsol, and then, with r²SCAN+rVV10, the best at each charge that the defect held. A relaxation stops, often at its first step in the second functional, once it is predicted to gain under 4 meV more in the first or 8 meV in the second, and that gain is counted. One that runs out of steps may have up to 50 meV left. The size correction (after Kumagai and Oba) uses a static permittivity of 13.7 to 13.9 by axis.", "Only the nearest neighbours are listed, so longer bonds may be left out."], "caution": "Some of these results are doubtful; see the notes after them.", "structure": {"cell": {"a": 5.949, "c": 11.142}, "sites": [["Mg", "2a", 0, 0, 0], ["Cd", "2c", 0, 0.5, 0.25], ["Ge", "2b", 0, 0, 0.5], ["Ge", "2d", 0, 0.5, 0.75], ["As", "8g", 0.2232, 0.2532, 0.6232]], "relaxed_in": "r²SCAN+rVV10", "starting_structure": "a calculated one from the Open Quantum Materials Database"}, "values": {"host_band_gap_eV": 1.11, "stable_charges": [0, -1], "transition_levels": [{"charges": "0/-1", "above_valence_band_eV": 0.02, "below_conduction_band_eV": 1.09, "kind": "shallow acceptor"}], "formation_energy_with_fermi_level_at_valence_band_top_eV": {"0": 3.02, "-1": 3.04}, "formation_energy_with_fermi_level_in_mid_gap_eV": 2.48, "growth_for_these_energies": {"favours_the_defect": "most", "chemical_potentials_from_elements_at_0_K_eV": {"C": 0.0, "As": -0.07}, "in_equilibrium_with": ["the phases into which the crystal would decompose, in its place", "elemental C", "solid GeAs₂ from the Materials Project", "solid GeAs from the Materials Project"]}}, "ground_state": {"method": "r²SCAN+rVV10", "program": "our DFT code", "energy_above_hull_meV_per_atom": 6, "magnetic_order": "none"}, "notes_on_the_results": {"notes": ["Aligned by the mean electrostatic potential, HSE06's valence-band top lies 0.16 eV below r²SCAN+rVV10's, and its conduction-band bottom 0.17 eV above r²SCAN+rVV10's, whose gap is 0.78 eV with the supercell's settings. Unless it is said below, a deep level stays put while those edges move, so its depth changes by that edge's shift.", "The level (0/−1) is shallow: no deeper state of its hole was found by a search that began in PBEsol, and a hydrogen-like model with a calculated band mass of 0.33 free-electron masses binds it by roughly 0.024 eV.", "At a charge of −1, it has 2 Ge at 1.97 Å, 1 Mg at 2.18 Å and 1 Cd at 2.29 Å, where As had 2 Ge at 2.43 Å, 1 Mg at 2.60 Å and 1 Cd at 2.64 Å.", "These energies put the crystal 6 meV per atom above its competing phases of other formulas, which is within the functional's error, so it is taken as level with them, which narrows the chemical potentials' range or fixes them.", "With the Fermi level at the valence-band top, the formation energy is 4.31 eV at a charge of +1. By these runs that charge is never stable, and in a larger cell the defect may not keep it.", "The remaining notes are on the crystal's structure and ground state.", "At its size, the gap in r²SCAN+rVV10 is typically 20 to 40% too narrow, by our tests, and can be under half the real one."]}, "run_times": {"this_property": ["Our DFT code, r²SCAN single point, 2 runs (8 atoms): 10 s (4×4×4 k-mesh) and 13 s (200 k-points) on 4 vCPUs.", "Our DFT code, r²SCAN single point with band energies, 3 runs (8 atoms): from 9 s (128 k-points, bands at 3 k-points) to 23 s (128 k-points, bands at 97 k-points) on 4 vCPUs, summing to 45 s.", "Our DFT code, HSE06 single point with band energies (8 atoms, 75 k-points, bands at 2 k-points): 60 s on 16 vCPUs (AMD EPYC).", "Our DFT code, r²SCAN DFPT Γ-point phonons, permittivity and Born charges with their ground state (8 atoms, 200 k-points, further k-points of its own for the field's response): 2.7 min on 16 vCPUs (AMD EPYC).", "pydefect, finite-size charge corrections, 9 runs: 1 to 2 s each on 4 vCPUs, summing to 17 s.", "Its runs, timed or not, include those on the perfect crystal, and any on an element, but not those behind its hull of competing phases."]}}